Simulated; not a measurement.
{"formula": "Sc2CuSi2", "space_group": "C2/m", "property": "relaxed structure and formation energy", "method": {"name": "r²SCAN", "program": "dft", "known_error": "On alloys and other crystals with few anions or none in our tests, it missed measured formation enthalpies by 0.05 eV per atom and volumes by 1.5% on average. Its competing phases and elements may have used any of our builds. Put on one zero, their energies agreed within 0.13 meV per atom in nine of ten, but about one magnetic run in fifty ended in another state."}, "notes": ["A learned potential took the relaxation's first steps, and DFT finished it. No distortion of lower symmetry was looked for, except any that an order of spins or orbitals brings, so the crystal may be unstable against one.", "The hull is built from a list of measured and predicted phases of these elements, in the same method. Most of those were relaxed by a learned potential and then loosely by DFT, which in a few left the potential's cell as it was.", "In our tests the cohesive energies of 22 transition metals missed by 0.4 eV per atom on average, and a compound carries its elements' errors in proportion.", "The states at the Fermi level are averaged over about 0.1 eV.", "A label such as Sc1 counts that element's sites, in the structure's order.", "The formation energy is relative to hcp Sc (ferromagnetic in r²SCAN, unlike the real metal; the moments lower that metal by about 40 meV per Sc atom), fcc Cu and diamond Si.", "Our list of phases has no other structure of this formula, so none was compared."], "caution": "Some of these results are doubtful; see the notes after them.", "values": {"formation_energy_eV_per_atom": -0.744, "energy_above_hull_meV_per_atom": 21, "cohesive_energy_eV_per_atom": 5.0, "band_gap_eV": 0.0, "states_at_fermi_level_per_eV_per_atom": 0.55, "unenhanced_sommerfeld_coefficient_mJ_per_K2_per_mol_of_atoms": 1.31, "density_g_per_cm3": 4.21, "volume_Å3_per_atom": 16.53, "magnetic_order": "ferromagnetic", "kind_of_order_is_decided_in_this_method": false, "net_moment_μB_per_formula_unit": 0.42, "dimensions_of_bonding": 3, "is_polar": false, "nearest_neighbours_Å": {"Cu–Si": 2.34, "Sc–Si": 2.75}, "neighbours": {"Sc1": "7 Si (2 at 2.75, 4 at 2.88 and 1 at 3.19 Å), 4 Cu (2 at 2.85, 1 at 2.93 and 1 at 2.97 Å) and 5 Sc at 3.36 to 3.56 Å", "Sc2": "6 Si at 2.78 to 2.91 Å, 2 Cu at 3.05 Å and 7 Sc at 3.23 to 3.56 Å", "Cu": "4 Si (2 at 2.34, 1 at 2.42 and 1 at 2.50 Å) and 6 Sc at 2.85 to 3.05 Å", "Si1": "3 Cu (2 at 2.34 and 1 at 2.50 Å), 1 Si at 2.42 Å and 5 Sc (1 at 2.79 and 4 at 2.88 Å)", "Si2": "1 Cu at 2.42 Å, 1 Si at 2.42 Å (Cu–Si–Si 111°) and 7 Sc at 2.75 to 2.91 Å"}, "shortest_distances_of_other_pairs_Å": {"Cu–Cu": 3.2}, "lowest_mixture_of_other_formulas": [{"formula": "ScCuSi", "space_group": "P-62m", "share_of_atoms": 0.6, "formation_energy_eV_per_atom": -0.696, "structure_is_from": "the Materials Project"}, {"formula": "ScSi", "space_group": "Cmcm", "share_of_atoms": 0.4, "formation_energy_eV_per_atom": -0.87, "structure_is_from": "the Materials Project"}], "energy_above_that_mixture_meV_per_atom": 21}, "structure": {"cell": {"a": 9.858, "b": 3.997, "c": 9.504, "beta": 118.02}, "sites": [["Sc", "4i", 0.0026, 0, 0.3244], ["Sc", "4i", 0.1856, 0, 0.0997], ["Cu", "4i", 0.278, 0, 0.6425], ["Si", "4i", 0.3612, 0, 0.4311], ["Si", "4i", 0.4794, 0, 0.1159]], "relaxed_in": "r²SCAN", "before_relaxation": {"source": "a calculated one from the Alexandria database", "space_group": "C2/m", "cell": {"a": 9.886, "b": 4.023, "c": 9.502, "beta": 117.84}, "sites": [["Sc", "4i", 0.0013, 0, 0.3232], ["Sc", "4i", 0.1844, 0, 0.0989], ["Cu", "4i", 0.2784, 0, 0.6439], ["Si", "4i", 0.3616, 0, 0.4308], ["Si", "4i", 0.4766, 0, 0.1146]]}}, "notes_on_the_results": {"notes": ["The relaxed crystal is itself among the listed phases, one from Alexandria.", "The magnetic order is undecided, since a rougher run with opposed spins, which are slight within the atomic spheres, ended near or below parallel spins and wasn't followed up. DFT often gives a metal weak moments that the real one lacks, so this one's may not be real."]}, "run_times": {"relaxation_and_ground_state": ["The learned potential PET-MAD, first guess at the structure, which DFT may not use (10 atoms): 11 s on 4 vCPUs (Intel Xeon).", "r²SCAN single point, 4 runs (10 atoms): from 19 s (288 k-points, light settings) to 76 s (540 k-points, spin-polarised) on 4 vCPUs, summing to 2.6 min.", "r²SCAN single point, 10 runs (spin-polarised, light settings): from 10 s (10 atoms, 288 k-points) to 39 s (20 atoms, 160 k-points) on 16 vCPUs (AMD EPYC), summing to 3.3 min.", "r²SCAN relaxation (10 atoms, 240 k-points, spin-polarised, 6 steps): 81 s on 16 vCPUs (Intel Xeon).", "r²SCAN relaxation (10 atoms, 288 k-points, 5 steps): 49 s on 4 vCPUs (Intel Xeon Platinum 8375C).", "r²SCAN single point with band energies (10 atoms, 540 k-points, bands at 432 k-points, spin-polarised): 3.5 min on 4 vCPUs (Intel Xeon Platinum 8124M).", "Together these used 1.7 vCPU-hours."]}}